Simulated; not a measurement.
{"formula": "Ba3Ag9In2", "space_group": "Immm", "property": "electric field gradients and quadrupole couplings", "method": {"name": "r²SCAN", "program": "dft", "known_error": "In our tests on 74 crystals, 83 quadrupole couplings of various elements lay typically 10% from the measured ones, and within 25% four times in five, though small ones can be far off."}, "notes": ["The gradients are for atoms at rest. Vzz is the tensor's principal value of largest size. A coupling is the size of eQVzz/h, for the isotope's tabulated quadrupole moment Q (Stone, IAEA, INDC(NDS)-0833, 2021). A site's number counts its element's sites in the structure's order.", "Spin–orbit coupling is left out, which can move the gradients at and beside In. In our tests it moved some heavy elements' by next to nothing, and Bi's in Bi₂Se₃ by over half."], "caution": "Some of these results are doubtful; see the notes after them.", "structure": {"cell": {"a": 4.876, "b": 9.845, "c": 14.606}, "sites": [["Ba", "2a", 0, 0, 0], ["Ba", "4i", 0, 0, 0.2927], ["Ag", "2d", 0.5, 0, 0.5], ["Ag", "8l", 0, 0.2862, 0.1323], ["Ag", "8l", 0, 0.3535, 0.3361], ["In", "4h", 0, 0.1897, 0.5]], "relaxed_in": "r²SCAN", "starting_structure": "a calculated one from the Alexandria database"}, "values": {"sites": {"Ba1": {"Vzz_1e21_V_per_m2": 2.0, "asymmetry": 0.03, "isotope": "137Ba", "quadrupole_coupling_size_MHz": 11.4, "highest_NQR_line_MHz": 5.7}, "Ba2": {"Vzz_1e21_V_per_m2": 4.48, "asymmetry": 0.12, "isotope": "137Ba", "quadrupole_coupling_size_MHz": 25.6, "highest_NQR_line_MHz": 12.8}, "Ag1": {"Vzz_1e21_V_per_m2": 2.92, "asymmetry": 0.07}, "Ag2": {"Vzz_1e21_V_per_m2": 8.57, "asymmetry": 0.15}, "Ag3": {"Vzz_1e21_V_per_m2": -3.97, "asymmetry": 0.33}, "In": {"Vzz_1e21_V_per_m2": 4.5, "asymmetry": 0.32, "Vzz_axis": "along b", "isotope": "115In", "quadrupole_coupling_size_MHz": 84.0, "highest_NQR_line_MHz": 13.9}}}, "ground_state": {"method": "r²SCAN", "program": "dft", "energy_above_hull_meV_per_atom": 53, "magnetic_order": "none"}, "notes_on_the_results": {"notes": ["By Löwdin's projections, In's p orbital along the axis of Vzz holds 0.72 electrons, and the two across it 0.83 each on average. These counts move charge from anions to cations, so they compare only between sites with like neighbours, and to about 0.03 electron. In our tests an imbalance of under 0.2 electron followed the gradient poorly.", "At Ba1, Ba2, Ag1, Ag2 and Ag3, a coarser mesh of k-points may change the gradient by up to a quarter, or by 0.04 × 10²¹ V/m² where it is small."]}, "run_times": {"this_property": ["r²SCAN single point with electric field gradients, 2 runs (14 atoms): 27 s (288 k-points) and 40 s (540 k-points) on 16 vCPUs (Intel Xeon).", "r²SCAN single point (14 atoms, 288 k-points): 33 s on 16 vCPUs (Intel Xeon).", "Together these used 27 vCPU-minutes."]}}